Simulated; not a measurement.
{"formula": "SrGa2As2", "space_group": "P2/m", "property": "refractive index and optical absorption", "method": {"name": "r²SCAN by independent particles, moved to HSE06's gap, without excitons, local fields, phonons or spin–orbit coupling", "program": "dft", "known_error": "In our tests on 54 crystals with direct gaps over 1.2 eV, it missed the refractive index measured below the gap by 3% on average, while Abbe numbers were about a quarter too high, and absorption near the edge was often only half the measured."}, "notes": ["Coordinates of k are in the reciprocal axes of the conventional cell."], "caution": "Some of these results are doubtful; see the notes after them.", "structure": {"cell": {"a": 9.621, "b": 4.056, "c": 12.559, "beta": 95.84}, "sites": [["Sr", "1a", 0, 0, 0], ["Sr", "1g", 0.5, 0, 0.5], ["Sr", "2n", 0.2011, 0.5, 0.2758], ["Ga", "2m", 0.1077, 0, 0.5633], ["Ga", "2m", 0.4, 0, 0.0533], ["Ga", "2n", 0.196, 0.5, 0.8238], ["Ga", "2n", 0.3932, 0.5, 0.7198], ["As", "2m", 0.0522, 0, 0.7576], ["As", "2m", 0.4504, 0, 0.2536], ["As", "2n", 0.244, 0.5, 0.0236], ["As", "2n", 0.2594, 0.5, 0.5343]], "relaxed_in": "r²SCAN", "starting_structure": "a calculated one from the Materials Project"}, "values": {"refractive_index_at_long_wavelengths": 3.37, "electronic_permittivity": 11.3, "refractive_index_at_589_nm": 4.07, "refractive_index_at_589_nm_by_polarisation": {"along a": 3.93, "along b": 4.13, "perpendicular to the ab plane": 4.15}, "birefringence_at_long_wavelengths": 0.069, "birefringence_at_589_nm": 0.216, "abbe_number": null, "onset_of_direct_absorption_at_1_per_μm_eV": 1.2, "onset_above_band_gap_eV": 0.37, "onset_of_direct_absorption_at_10_per_μm_eV": 2.2, "direct_absorption_at_589_nm_per_μm": 8.0, "efficiency_of_an_ideal_solar_cell_0.5_μm_thick_by_direct_absorption_percent": 20.6}, "ground_state": {"method": "r²SCAN", "program": "dft", "energy_above_hull_meV_per_atom": 0, "magnetic_order": "none"}, "notes_on_the_results": {"notes": ["Every transition is moved up by 0.24 eV, which makes the least direct gap 0.83 eV, as in HSE06. That is also its band gap.", "The transition across r²SCAN's least direct gap, at the zone-boundary point k = (0.5, 0, −0.5), is weak: its Kane energy 2|p|²/m is 0.80 eV, as a mean over polarisations. The first transition at that point whose mean Kane energy is 1 eV or more lies 1.01 eV higher.", "Direct absorption that is under 1 per μm, but can still matter in a thick piece, begins at the least direct gap of 0.83 eV.", "Some polarisation reaches 1 per μm at 0.99 eV, and at 1.64 eV all of them do, a spread of 0.65 eV. The first polarisation lies at 6° from a and the last along b, 90° apart.", "Up to 8 eV, the mean ε₂, smoothed, has a peak of 18 at 3.6 eV.", "Light of 589 nm lies above the direct gap, so the index there is the real part of a complex one, which we haven't tested and which can change fast with the wavelength. The mean index rises by 0.3361 from 656 to 486 nm, for an Abbe number of 9.1, which doesn't count, since the crystal absorbs at or near those wavelengths.", "Sunlight (AM1.5G) offers 52.9 mA/cm² above the band gap of 0.83 eV, of which a film 500 nm thick on a mirror, with no reflection at its front, absorbs 41.7. With only the radiative loss of a perfect absorber with that gap, a film's efficiency would be 20.6%.", "The onsets share the error of HSE06's gap. In our tests on 27 semiconductors to which it gave under 1 eV, HSE06 missed the measured gap by 0.2 eV on average.", "The remaining notes are on the crystal's structure and ground state.", "At its size, the gap in r²SCAN is typically 20 to 40% too narrow, by our tests, and can be under half the real one."]}, "run_times": {"this_property": ["HSE06 single point with band energies (20 atoms, 36 k-points, bands at 2 k-points): 36 s on 32 vCPUs (AMD EPYC).", "r²SCAN single point with independent-particle optics, 2 runs (20 atoms, 72 k-points): 33 s (1 k-point for the optics, 50 empty bands) and 15 min (110 empty bands) on 16 vCPUs (AMD EPYC).", "Together these used 4.4 vCPU-hours."]}}